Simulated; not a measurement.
{"formula": "BeSiN2", "space_group": "I-42d", "property": "electronic permittivity and Born charges", "method": {"name": "HSE06 perturbation theory, with the ions held, on the structure from r²SCAN", "program": "dft", "known_error": "In our tests of HSE06 on 19 crystals without moments, the electronic permittivity was typically 2% from the measured one, and at worst 35% too low."}, "notes": ["The indices and the reflectance, at normal incidence, hold well below the gap and above the vibrations, and the polarisability is by Clausius and Mossotti's relation. A single permittivity is a mean over directions, and the single index and the reflectance follow from the mean electronic permittivity. The principal indices are listed lowest first, and the birefringence is their spread.", "Tensors have x along a and y in the plane of a and b, and a Born tensor is that of the atom at its site's listed position, with a row for each direction of the field.", "The structure's stability wasn't tested in HSE06.", "The remaining notes are on the crystal's structure and ground state.", "The gap in r²SCAN is typically 20 to 30% too narrow, by our tests."], "values": {"electronic_permittivity": 4.24, "refractive_index": 2.06, "principal_refractive_indices": [2.058, 2.058, 2.065], "birefringence": 0.007, "reflectance_below_the_gap": 0.12, "electronic_polarisability_Å3_per_formula_unit": 4.13, "electronic_permittivity_tensor": [[4.23, 0, 0], [0, 4.23, 0], [0, 0, 4.26]], "born_charges_e": [{"site": "Be", "mean": 1.72, "tensor": [[1.76, 0.09, 0], [-0.09, 1.76, 0], [0, 0, 1.63]]}, {"site": "Si", "mean": 3.15, "tensor": [[3.07, -0.15, 0], [0.15, 3.07, 0], [0, 0, 3.31]]}, {"site": "N", "mean": -2.43, "tensor": [[-2.36, 0, 0], [0, -2.47, 0.26], [0, 0.22, -2.47]]}]}, "structure": {"cell": {"a": 4.051, "c": 8.116}, "sites": [["Be", "4a", 0, 0, 0], ["Si", "4b", 0, 0, 0.5], ["N", "8d", 0.2558, 0.25, 0.125]], "relaxed_in": "r²SCAN", "starting_structure": "a calculated one from the Alexandria database"}, "ground_state": {"method": "r²SCAN", "program": "dft", "energy_above_hull_meV_per_atom": 0, "magnetic_order": "none"}, "notes_on_the_results": {"notes": ["The field's first k-mesh was too coarse, so HSE06's response is from a finer one."]}, "run_times": {"this_property": ["HSE06 single point (8 atoms, 32 k-points): 5 s on 16 vCPUs (AMD EPYC).", "HSE06 DFPT permittivity and Born charges with their ground state, 2 runs (8 atoms): 61 s (32 k-points) and 7.4 min (128 k-points, 256-point k-mesh for the field's response in a reduced basis, 1,440-point k-mesh for the sum of the electric susceptibility, 3×3×3 k-mesh for the exact exchange in that response) on 16 vCPUs (AMD EPYC).", "Together these used 2.3 vCPU-hours."]}}